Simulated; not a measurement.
{"formula": "SrMgAg2", "space_group": "P6_3/mmc", "property": "relaxed structure and formation energy", "method": {"name": "r²SCAN", "program": "dft", "known_error": "On alloys and other crystals with few anions or none in our tests, it missed measured formation enthalpies by 0.05 eV per atom and volumes by 1.5% on average. Its competing phases and elements may have used any of our builds. Put on one zero, their energies agreed within 0.13 meV per atom in nine of ten, but about one magnetic run in fifty ended in another state."}, "notes": ["A learned potential took the relaxation's first steps, and DFT finished it. No distortion of lower symmetry was looked for, except any that an order of spins or orbitals brings, so the crystal may be unstable against one.", "The hull is built from a list of measured and predicted phases of these elements, in the same method. Most of those were relaxed by a learned potential and then loosely by DFT, which in a few left the potential's cell as it was.", "In our tests the cohesive energies of 22 transition metals missed by 0.4 eV per atom on average, and a compound carries its elements' errors in proportion.", "The states at the Fermi level are averaged over about 0.1 eV.", "The formation energy is relative to fcc Sr (ferromagnetic in r²SCAN, unlike the real metal; the moments lower that metal by about 8 meV per Sr atom), hcp Mg and fcc Ag.", "Our list of phases has no other structure of this formula, so none was compared."], "structure": {"cell": {"a": 4.755, "c": 10.668}, "sites": [["Sr", "2c", "1/3", "2/3", 0.25], ["Mg", "2a", 0, 0, 0], ["Ag", "4f", "1/3", "2/3", 0.5524]], "relaxed_in": "r²SCAN", "before_relaxation": {"source": "a calculated one from the Alexandria database", "space_group": "P6_3/mmc", "cell": {"a": 4.828, "c": 10.372}, "sites": [["Sr", "2c", "1/3", "2/3", 0.25], ["Mg", "2a", 0, 0, 0], ["Ag", "4f", "1/3", "2/3", 0.5608]]}}, "values": {"formation_energy_eV_per_atom": -0.233, "energy_above_hull_meV_per_atom": 17, "cohesive_energy_eV_per_atom": 2.54, "band_gap_eV": 0.0, "states_at_fermi_level_per_eV_per_atom": 0.45, "unenhanced_sommerfeld_coefficient_mJ_per_K2_per_mol_of_atoms": 1.07, "density_g_per_cm3": 5.21, "volume_Å3_per_atom": 26.11, "magnetic_order": "none", "dimensions_of_bonding": 3, "is_polar": false, "nearest_neighbours_Å": {"Mg–Ag": 2.8, "Sr–Ag": 3.23}, "neighbours": {"Sr": "8 Ag (2 at 3.23 and 6 at 3.46 Å) and 6 Mg at 3.83 Å", "Mg": "6 Ag at 2.80 Å and 6 Sr at 3.83 Å [distorted icosahedron]", "Ag": "3 Mg at 2.80 Å, 3 Ag at 2.96 Å and 4 Sr (1 at 3.23 and 3 at 3.46 Å)"}, "lowest_mixture_of_other_formulas": [{"formula": "MgAg", "space_group": "Pm-3m", "share_of_atoms": 0.5, "formation_energy_eV_per_atom": -0.211, "structure_is_from": "the Materials Project"}, {"formula": "SrAg", "space_group": "Pnma", "share_of_atoms": 0.5, "formation_energy_eV_per_atom": -0.289, "structure_is_from": "the Materials Project"}], "energy_above_that_mixture_meV_per_atom": 17}, "notes_on_the_results": {"notes": ["The relaxed crystal is itself among the listed phases, one from Alexandria.", "No lower state came from starting with parallel spins."]}, "run_times": {"relaxation_and_ground_state": ["The learned potential PET-MAD, first guess at the structure, which DFT may not use (8 atoms): 13 s on 4 vCPUs (Intel Xeon).", "r²SCAN single point, 5 runs (8 atoms): from 9 s (256 k-points, light settings) to 18 s (256 k-points, spin-polarised, light settings) on 4 vCPUs (AMD EPYC), summing to 73 s.", "r²SCAN relaxation (8 atoms, 256 k-points, 4 steps): 16 s on 4 vCPUs (AMD EPYC).", "r²SCAN relaxation (8 atoms, 605 k-points, 5 steps): 12 s on 16 vCPUs (AMD EPYC).", "r²SCAN single point with band energies (8 atoms, 256 k-points, bands at 104 k-points): 28 s on 4 vCPUs (AMD EPYC).", "Together these used 12 vCPU-minutes."]}}